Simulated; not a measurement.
{"material": "amorphous SiO₂/largely crystalline HfO₂ with an oxide layer of 75% Ge and 25% Ce", "family": "dipole layers between amorphous silica and largely crystalline hafnia", "design": {"dopant": "Ge", "codopant": "Ce", "share": 25}, "added_cations_1e14_per_cm2": {"Ce": 1.81, "Ge": 5.44}, "method": "Learned potentials made this structure. NEP89 quenched the two films, and PET-MAD relaxed them, and then, with every mass set to 25 u, melted the middle of the stack at 5000 K, held it at 3200 K for 4.5 ps, cooled it to 1400 K in 9 ps and then to 100 K, and relaxed it. r²SCAN at 500 eV (PAW, Γ point, dipole correction) then relaxed it for up to 12 steps, towards 0.12 eV/Å. Atoms tagged 0 stayed where the potentials put them, and those tagged 2 moved as one body. The undoped stacks' and crystalline oxides' values were calculated beforehand in the DFT code, with the same PAW files. A threshold shift is the vacuum step of a blank, which is the same stack with a layer of HfO₂, less this stack's.", "check_against_measurements": "This method missed its check: for six elements, differences between mean shifts were 0.32 V off, where 0.25 was allowed and predicting no change gives 0.44. That supports a large change's direction, and not its size. The other quantities are unchecked. No measured shift was compared for Ce. No measured shift was compared for Ge.", "limits": "There is no silicon channel, gate metal or fixed charge, and the layer was put at the interface by hand. The potentials have no explicit long-range electrostatics. PET-MAD's energies favour large dipoles more than r²SCAN's do, so it probably exaggerates differences between layers. The slab's free faces can set its gap. The melt's height is fixed by an assumed volume for each oxide, which the added thickness mostly repeats.", "note": "This is one small glass. Its step scatters from glass to glass by 0.6 to 1.2 V, depending on the layer, so only the mean of many is a prediction. A state's shares are as the DFT code divides it among the atoms, and another division would give other shares.", "zero_of_the_shifts": "The blank only adds HfO₂ to HfO₂, which should shift nothing, yet its vacuum step lies 0.26 ± 0.05 V from that of the stack with no layer, for an unknown cause. So the zero of these shifts is unsure by about that much, and those from the blank were mostly more negative than the measured ones.", "threshold_shift_of_all_cells_V": {"mean": -0.281, "standard_error": 0.07, "cells": 121, "mean_from_the_stack_with_no_layer": -0.006}, "r2SCAN": {"vacuum_step_hafnia_less_silica_eV": -1.255, "slab_gap_eV": 1.428, "highest_filled_state_shares": {"O": 0.92, "Si": 0.02, "Hf": 0.01, "Ge": 0.01, "Ce": 0.04}, "lowest_empty_state_shares": {"O": 0.03, "Si": 0.0, "Hf": 0.0, "Ge": 0.0, "Ce": 0.97}, "threshold_shift_V": -0.294, "largest_force_left_eV_per_angstrom": 0.232, "dopants": {"Ce": {"effective_coordination_number": 4.2, "oxygen_bond_angstrom": 2.143, "share_of_its_oxygens_on_Si": 0.6, "share_of_its_oxygens_on_Hf": 0.0}, "Ge": {"effective_coordination_number": 4.42, "oxygen_bond_angstrom": 1.794, "share_of_its_oxygens_on_Si": 0.43, "share_of_its_oxygens_on_Hf": 0.29}}, "Si_O_Si_bridges": 40, "oxygens_on_one_Si": 16, "O_O_bonds": 0}, "structure_from_the_learned_potentials": {"cell_angstrom": [10.5, 10.5, 29.0], "elements": "O O Si O O O O O O O Si O O O Si Si O O Si Si O O Si Si O O Si O Si Si O Si Si Si Si Si O Si Si O Si O Si O O O O O Si O O O O O O Si O O O O O O O Si O O Si O O O O O Hf O O Hf O O O O O Hf Hf Hf O Hf O O O O Hf O O O Hf O O Hf Hf O O O O O O O Hf O O O Hf Hf Hf O O O O O O O O Hf O O O Hf Hf Hf O Hf O Hf O O Hf O O O O Hf Hf Hf O O Ge Ge Ge O O O O O O Ge O O O O Ce O Ge Ce O O Ge O O O", "tags": "010111010010110100001001011111000111000000000101000011110111110111111000211212212211112222212211112211211212211121122121221121121222211211221221111111111111111111111111", "positions_angstrom": [[8.918, 8.432, 8.274], [3.569, 0.34, 12.27], [9.775, 1.052, 7.041], [8.054, 10.1, 10.036], [10.1, 8.446, 10.755], [5.695, 0.116, 10.881], [4.837, 8.443, 7.872], [9.81, 1.7, 14.48], [6.283, 1.078, 8.488], [0.777, 1.049, 6.454], [4.306, 8.983, 16.12], [5.702, 6.305, 5.444], [0.838, 0.192, 10.921], [4.891, 6.641, 9.848], [7.134, 6.383, 6.316], [0.724, 1.231, 15.101], [3.78, 4.45, 5.189], [2.109, 9.531, 5.329], [1.842, 8.138, 6.17], [5.511, 2.351, 7.843], [5.659, 8.201, 15.627], [2.535, 3.349, 7.143], [4.111, 5.93, 5.84], [8.695, 3.274, 10.295], [6.579, 3.515, 7.62], [0.693, 10.154, 15.584], [0.469, 1.362, 9.867], [3.419, 5.685, 11.745], [0.335, 9.437, 11.879], [8.734, 8.634, 9.854], [4.159, 5.885, 7.464], [8.142, 3.76, 7.342], [2.794, 3.078, 8.712], [3.168, 1.68, 13.099], [2.552, 4.342, 11.466], [0.81, 5.146, 13.766], [8.94, 2.442, 6.741], [2.239, 0.499, 6.027], [9.228, 8.556, 6.684], [8.087, 7.658, 5.914], [5.133, 6.892, 8.307], [8.111, 5.044, 6.317], [3.501, 2.99, 5.878], [4.367, 2.756, 8.912], [4.866, 2.257, 6.368], [10.135, 2.563, 10.598], [2.849, 6.98, 5.521], [5.882, 6.23, 12.278], [3.508, 9.333, 8.202], [3.264, 0.193, 7.308], [6.653, 6.576, 7.859], [2.259, 8.384, 7.739], [7.737, 7.509, 10.431], [4.203, 2.139, 14.248], [3.128, 2.924, 12.038], [4.275, 9.864, 11.199], [0.204, 7.961, 6.227], [2.418, 4.227, 9.831], [7.556, 2.073, 10.541], [4.357, 8.333, 11.756], [1.801, 1.38, 13.905], [9.598, 9.996, 12.751], [8.663, 4.085, 8.853], [6.876, 0.692, 9.952], [3.498, 9.748, 9.76], [8.387, 4.341, 11.444], [4.603, 6.748, 11.439], [1.842, 1.848, 9.184], [9.149, 5.264, 16.392], [9.102, 10.183, 6.432], [2.8, 1.732, 5.096], [9.939, 0.973, 8.661], [10.313, 8.116, 23.477], [5.061, 0.088, 20.233], [10.276, 2.01, 19.072], [6.812, 2.868, 23.48], [1.529, 5.268, 20.202], [1.565, 4.161, 23.852], [3.312, 1.393, 22.09], [8.929, 2.635, 16.883], [10.311, 9.368, 21.894], [3.312, 2.867, 23.478], [4.923, 1.367, 18.433], [10.273, 8.947, 19.786], [8.836, 7.708, 16.705], [8.322, 6.67, 18.461], [8.563, 1.722, 23.904], [3.312, 6.644, 22.092], [6.814, 6.643, 22.092], [8.561, 9.411, 23.852], [8.563, 5.531, 22.379], [6.747, 0.266, 18.286], [10.313, 6.645, 22.088], [1.561, 1.72, 23.902], [1.665, 1.484, 18.562], [6.669, 5.386, 18.269], [1.414, 8.75, 12.859], [10.485, 3.869, 19.846], [3.313, 8.117, 23.479], [5.062, 1.721, 23.903], [1.449, 10.459, 20.169], [10.254, 7.096, 18.793], [10.312, 1.394, 22.091], [0.748, 4.104, 15.02], [4.014, 8.287, 17.59], [5.063, 6.971, 23.904], [5.084, 6.722, 18.597], [6.812, 9.366, 21.895], [10.312, 4.118, 21.897], [1.448, 7.396, 16.448], [6.8, 9.32, 19.764], [8.567, 1.256, 18.289], [6.814, 8.116, 23.479], [6.726, 7.926, 18.252], [4.756, 0.083, 16.207], [5.058, 4.162, 23.852], [8.559, 4.163, 23.854], [4.963, 8.045, 20.07], [6.813, 1.394, 22.092], [1.75, 2.778, 20.162], [8.565, 6.97, 23.904], [5.062, 0.28, 22.379], [8.632, 10.463, 20.177], [1.828, 8.012, 19.482], [3.312, 4.117, 21.894], [3.332, 4.041, 19.718], [6.745, 4.083, 19.824], [1.561, 0.281, 22.376], [5.017, 5.366, 20.27], [5.062, 5.531, 22.38], [5.062, 9.411, 23.852], [8.561, 0.282, 22.379], [6.812, 4.116, 21.896], [8.42, 7.987, 20.045], [3.325, 9.271, 19.765], [1.56, 9.412, 23.85], [0.542, 4.473, 17.921], [8.658, 5.138, 20.086], [3.313, 9.366, 21.895], [10.313, 2.867, 23.48], [1.547, 6.475, 18.128], [1.562, 5.531, 22.38], [1.561, 6.971, 23.904], [3.232, 0.178, 18.341], [9.784, 9.223, 16.216], [10.248, 3.71, 16.455], [7.059, 8.736, 14.763], [5.59, 2.481, 16.906], [5.109, 2.85, 19.805], [1.159, 4.524, 12.309], [3.16, 8.818, 14.991], [0.982, 2.027, 16.541], [7.748, 7.134, 14.352], [1.628, 8.002, 14.61], [1.857, 6.334, 14.055], [9.763, 5.736, 13.701], [7.861, 2.567, 19.538], [3.4, 5.561, 18.265], [8.204, 0.877, 13.344], [6.819, 1.744, 14.561], [5.341, 1.623, 15.438], [7.947, 6.287, 12.093], [8.264, 9.901, 15.5], [10.245, 8.052, 14.792], [9.217, 6.598, 15.243], [3.223, 2.682, 18.186], [9.892, 9.916, 17.916], [6.806, 9.637, 13.328]]}, "structure_after_r2SCAN": {"cell_angstrom": [10.5, 10.5, 29.0], "elements": "O O Si O O O O O O O Si O O O Si Si O O Si Si O O Si Si O O Si O Si Si O Si Si Si Si Si O Si Si O Si O Si O O O O O Si O O O O O O Si O O O O O O O Si O O Si O O O O O Hf O O Hf O O O O O Hf Hf Hf O Hf O O O O Hf O O O Hf O O Hf Hf O O O O O O O Hf O O O Hf Hf Hf O O O O O O O O Hf O O O Hf Hf Hf O Hf O Hf O O Hf O O O O Hf Hf Hf O O Ge Ge Ge O O O O O O Ge O O O O Ce O Ge Ce O O Ge O O O", "tags": "010111010010110100001001011111000111000000000101000011110111110111111000211212212211112222212211112211211212211121122121221121121222211211221221111111111111111111111111", "positions_angstrom": [[8.918, 8.432, 8.274], [3.463, 0.521, 12.133], [9.775, 1.052, 7.041], [7.969, 10.049, 9.989], [10.127, 8.581, 10.701], [5.618, 0.169, 10.822], [4.837, 8.443, 7.872], [10.027, 2.063, 14.178], [6.283, 1.078, 8.488], [0.777, 1.049, 6.454], [4.303, 9.571, 15.859], [5.702, 6.305, 5.444], [0.795, 0.357, 10.928], [4.946, 6.715, 9.868], [7.134, 6.383, 6.316], [0.843, 1.707, 15.028], [3.78, 4.45, 5.189], [2.109, 9.531, 5.329], [1.842, 8.138, 6.17], [5.511, 2.351, 7.843], [5.644, 8.674, 15.511], [2.535, 3.349, 7.143], [4.111, 5.93, 5.84], [8.663, 3.299, 10.288], [6.579, 3.515, 7.62], [0.709, 10.669, 15.601], [0.448, 1.457, 9.84], [3.336, 5.819, 11.626], [0.198, 9.646, 11.838], [8.743, 8.636, 9.849], [4.159, 5.885, 7.464], [8.142, 3.76, 7.342], [2.794, 3.078, 8.712], [3.236, 1.92, 12.916], [2.407, 4.538, 11.3], [0.765, 5.623, 13.534], [8.94, 2.442, 6.741], [2.239, 0.499, 6.027], [9.228, 8.556, 6.684], [8.087, 7.658, 5.914], [5.133, 6.892, 8.307], [8.111, 5.044, 6.317], [3.501, 2.99, 5.878], [4.367, 2.756, 8.912], [4.866, 2.257, 6.368], [10.135, 2.672, 10.566], [2.849, 6.98, 5.521], [5.753, 6.354, 12.349], [3.508, 9.333, 8.202], [3.264, 0.193, 7.308], [6.653, 6.576, 7.859], [2.259, 8.384, 7.739], [7.824, 7.458, 10.465], [4.566, 2.47, 13.631], [2.876, 3.094, 11.855], [4.194, 9.969, 11.168], [0.204, 7.961, 6.227], [2.355, 4.34, 9.675], [7.585, 2.041, 10.525], [4.291, 8.45, 11.763], [2.122, 1.739, 14.053], [9.379, 10.203, 12.581], [8.663, 4.085, 8.853], [6.847, 0.677, 9.944], [3.431, 9.762, 9.74], [8.289, 4.287, 11.49], [4.531, 6.874, 11.428], [1.842, 1.876, 9.177], [9.013, 5.783, 16.008], [9.102, 10.183, 6.432], [2.8, 1.732, 5.096], [9.939, 0.973, 8.661], [10.246, 9.039, 23.259], [4.98, 0.994, 20.01], [10.298, 2.69, 18.863], [6.745, 3.792, 23.261], [1.418, 6.109, 19.962], [1.498, 5.085, 23.633], [3.245, 2.316, 21.871], [8.962, 3.198, 16.551], [10.244, 10.291, 21.675], [3.246, 3.79, 23.259], [4.86, 2.274, 18.148], [10.254, 9.808, 19.593], [8.764, 8.273, 16.521], [8.243, 7.595, 18.414], [8.496, 2.646, 23.685], [3.245, 7.567, 21.873], [6.747, 7.566, 21.873], [8.494, 10.335, 23.633], [8.496, 6.454, 22.16], [6.693, 1.241, 18.107], [10.246, 7.569, 21.869], [1.494, 2.644, 23.683], [1.68, 2.321, 18.355], [6.633, 6.286, 18.076], [1.356, 9.114, 12.799], [10.318, 4.568, 19.643], [3.246, 9.04, 23.26], [4.995, 2.644, 23.685], [1.444, 11.318, 19.941], [10.188, 7.986, 18.616], [10.245, 2.318, 21.872], [0.682, 4.582, 14.779], [3.946, 9.08, 17.388], [4.996, 7.894, 23.685], [5.034, 7.602, 18.393], [6.745, 10.29, 21.676], [10.245, 5.041, 21.679], [1.46, 7.876, 16.248], [6.728, 10.254, 19.579], [8.562, 2.053, 18.108], [6.747, 9.039, 23.26], [6.682, 8.861, 18.105], [4.828, 0.624, 15.807], [4.991, 5.085, 23.634], [8.492, 5.086, 23.635], [4.899, 8.929, 19.872], [6.746, 2.317, 21.873], [1.664, 3.656, 19.957], [8.498, 7.894, 23.685], [4.995, 1.204, 22.16], [8.53, 11.418, 19.994], [1.779, 8.877, 19.262], [3.245, 5.04, 21.675], [3.274, 4.917, 19.542], [6.739, 4.984, 19.615], [1.494, 1.205, 22.158], [4.984, 6.251, 20.069], [4.995, 6.455, 22.161], [4.995, 10.334, 23.633], [8.494, 1.205, 22.16], [6.745, 5.039, 21.677], [8.376, 8.943, 19.923], [3.281, 10.145, 19.533], [1.494, 10.335, 23.631], [0.382, 5.198, 17.725], [8.569, 6.134, 19.965], [3.246, 10.289, 21.676], [10.246, 3.79, 23.261], [1.46, 7.212, 18.043], [1.495, 6.455, 22.161], [1.494, 7.894, 23.685], [3.238, 1.025, 18.056], [9.714, 9.808, 16.062], [10.178, 4.397, 16.219], [6.984, 9.295, 14.582], [5.342, 3.145, 16.452], [5.168, 3.743, 19.502], [1.027, 4.903, 12.102], [3.159, 9.271, 14.77], [1.023, 2.623, 16.395], [7.714, 7.724, 14.096], [1.635, 8.406, 14.475], [1.853, 6.752, 13.86], [9.75, 6.299, 13.458], [8.177, 3.706, 19.243], [3.353, 6.413, 18.12], [8.264, 1.386, 13.171], [7.077, 2.406, 14.514], [5.463, 2.131, 15.066], [7.801, 6.267, 12.147], [8.23, 10.432, 15.282], [10.242, 8.597, 14.67], [9.168, 7.208, 15.027], [3.192, 3.584, 18.019], [9.678, 10.614, 17.74], [6.568, 10.363, 13.316]]}, "run_times": ["melt and quench of 2 cells with the learned potential PET-MAD, 64 runs (168 atoms): 2,099 to 6,248 s each on 4 vCPUs (AMD EPYC, Intel Xeon).", "r²SCAN relaxation, 127 runs (168 atoms): 336 to 10,335 s each on 16 vCPUs (AMD EPYC, Intel Xeon).", "HSE06 single point, 4 runs (168 atoms): 605 to 1,280 s each on 16 vCPUs (AMD EPYC, Intel Xeon)."]}